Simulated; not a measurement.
{"formula": "Ba7EuIr2O12", "space_group": "R32", "property": "a calculation that gave no result", "of": {"calculation": "the spins' linear response", "settings": {"transition": "Néel", "functional": "r2SCAN+U"}}, "method": {"name": "the spins' linear response, for the crystal as relaxed in r²SCAN", "program": "dft"}, "notes": ["The remaining notes are on the crystal's structure and ground state.", "r²SCAN puts Eu's filled 4f levels too high, which narrows the gap of a compound of divalent Eu or closes it, and its volume can be 5% too small. It also binds trivalent Eu too weakly, by about 0.6 eV for each Eu atom beyond its usual error, in our test against measurement.", "The ground state's band edges weren't searched for again with spin–orbit coupling, so its gap with that may be too wide. The ground state's two gaps alone don't show whether spin–orbit coupling has inverted the bands.", "Beside the open 4f shell of trivalent Ce, Eu or Yb, the gap in r²SCAN usually opens at the 4f levels, and was 4 to 8 times too narrow in our tests on five oxides.", "The magnetic orders were compared without spin–orbit coupling, which is strong on Ir, and can change which is lowest.", "r²SCAN can choose the wrong magnetic order, or give one to a crystal that really has none."], "caution": "The crystal's structure or ground state is in some doubt; see the notes after the results.", "structure": {"cell": {"a": 10.293, "c": 12.206}, "sites": [["Ba", "3a", 0, 0, 0], ["Ba", "9d", 0.3649, 0, 0], ["Ba", "9e", 0.6333, 0, 0.5], ["Eu", "3b", 0, 0, 0.5], ["Ir", "6c", 0, 0, 0.2598], ["O", "18f", 0.0207, 0.1737, 0.1602], ["O", "18f", 0.0201, 0.8473, 0.6384]], "relaxed_in": "r²SCAN", "starting_structure": "a guess, made by putting other elements into another crystal's structure, and relaxing or resizing it with learned potentials"}, "ground_state": {"method": "r²SCAN", "program": "dft", "energy_above_hull_meV_per_atom": 8, "magnetic_order": "antiferromagnetic"}, "notes_on_the_results": {"notes": ["The calculation in r²SCAN+U (U = 5.4 eV on Eu) gave no ordering temperature. Its cell's response is too large for what a run is given here, even on a coarser k-mesh, so there are no values.", "The remaining notes are on the crystal's structure and ground state.", "Its Eu has a moment of about 6 μB, which marks it as trivalent, or nearly so. The real trivalent ion has no moment in its ground state, since its orbital moment, which is left out here, cancels its spin. r²SCAN also puts its one empty majority-spin 4f level at or just above the Fermi level, which closes any real gap or makes it far too narrow.", "In its magnetic order, a distortion shifts atoms by up to 0.06 Å, which is averaged out in the structure that is given."]}, "run_times": {"this_calculation": ["r²SCAN+U single point (88 atoms, 12 k-points, spin-polarised, light settings): 1.9 min on 16 vCPUs (Intel Xeon).", "r²SCAN+U single point with exchange couplings, out of memory, 3 runs (88 atoms, spin-polarised): from 18 s (8 k-points) to 47 s (24 k-points) on 16 vCPUs (Intel Xeon), summing to 1.9 min.", "Together these used 59 vCPU-minutes."]}}